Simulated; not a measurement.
{"formula": "TaSi2", "space_group": "P6_422", "property": "barrier to an atom's migration", "of": {"atom": "Si", "mechanism": "interstitial", "path": "the easiest"}, "method": {"name": "r²SCAN in a supercell, on paths from nudged elastic bands in the learned potential PET-MAD", "program": "The DFT code, with UPET 0.3.1 and ASE 3.30 for the paths"}, "notes": ["The barrier is the least energy, above the lowest form of one isolated interstitial, at which the hops that were found join into an endless path. The energy to make the interstitial, its binding to other defects, and zero-point motion are left out.", "The supercell has 72 atoms and repeats every 9.6 Å, with the crystal's lattice held. The interstitial is neutral, since the crystal is a metal.", "The potential's own values and the hops' lengths come from structures that the learned potential PET-MAD relaxed and DFT didn't. The potential was trained on r²SCAN.", "The limiting hop is that of DFT's path, and needn't be the one that sets the potential's own barrier.", "Fixed settings of the search for hops, unless a run says otherwise: BFGS relaxes the defect's forms to 0.015 eV/Å or for 150 steps, whichever comes first. A band starts with 5 to 9 images between its ends, and has springs of 1 eV/Å² and the improved tangent. FIRE moves it to 0.3 eV/Å or for 25 steps, and then, with its top image climbing and looser limits for the others, to 0.04 eV/Å or for 80 steps. A band that passes a resting place is split there. A top image that hasn't settled is then moved on its own, by BFGS. A hop is given up if its ends relax to other places, if over 0.12 eV/Å is left on its top image, or if an atom jumps over 2.2 Å between images. In a larger cell BFGS relaxes each form and saddle to 0.01 eV/Å or for 110 steps, with a saddle kept from moving along its band. Any band still running 120 minutes into the search is stopped, and so is any relaxation at 180 minutes.", "Fixed settings of DFT's correction of a hop: it takes up to 10 quasi-Newton steps, which start from the potential's force constants and move no atom over 0.2 Å. They end once the next is predicted to change the energy by under 0.02 eV, or 0.06 after the last that is allowed, and that change is added. A saddle whose first forces reach 0.15 eV/Å (rms) is also tested by a step off it, if any step is left.", "The values leave out spin–orbit coupling."], "caution": "Some of these results are doubtful; see the notes after them.", "structure": {"cell": {"a": 4.779, "c": 6.555}, "sites": [["Ta", "3c", 0.5, 0, 0], ["Si", "6i", 0.1583, 0.3166, 0]], "relaxed_in": "r²SCAN", "starting_structure": "a measured one from the Crystallography Open Database"}, "values": {"barrier_eV": 0.52, "path_crosses_the_crystal": "in all three directions", "hops_calculated_in_DFT": [{"between": "form B and form B", "atoms_move_by_Å": [1.79, 1.79], "saddle_above_the_lowest_form_eV": 0.52}, {"between": "form A and form B", "atoms_move_by_Å": [1.79, 1.7], "saddle_above_the_lowest_form_eV": 0.58}], "energy_above_the_lowest_form_eV": {"form A": 0.0, "form B": 0.4}, "neighbours_of_the_atom_that_moves_farthest": {"at_the_limiting_saddle": "3 Si at 2.20 to 2.36 Å and 4 Ta at 2.45 to 2.70 Å", "nearest_other_atom_there": "Si at 2.69 Å"}, "by_the_learned_potential_alone": {"barrier_without_size_correction_eV": 0.26, "energies_along_the_limiting_hop_without_size_correction_eV": [0.13, 0.25, 0.26, 0.25, 0.28, 0.21, 0.14], "limiting_hop_bows_by_Å": 0.2}}, "ground_state": {"method": "r²SCAN", "program": "dft", "energy_above_hull_meV_per_atom": 0, "magnetic_order": "none"}, "notes_on_the_results": {"notes": ["As the potential relaxes it in this supercell, without DFT, the interstitial can rest in several forms. Form A is at (0.00, 0.00, 0.17), with 4 Si at 2.20 Å and 4 Ta at 2.64 Å. Form B, which is 0.13 eV higher, is at (0.50, 0.00, 0.50), with 4 Si at 2.21 Å and 4 Ta at 2.61 Å.", "The barrier isn't corrected for the strain between the defect and its periodic copies, which is often worth 0.1 eV. The potential's correction, from a cell of 216 atoms (16.2 Å), wasn't applied, since the potential is too far from r²SCAN here.", "On the potential's interstitial and saddle, r²SCAN found forces of 0.15 eV/Å (rms). Relaxing them in r²SCAN moved atoms by up to 0.07 Å. That took 1 step for the interstitial and 1 step for the saddle.", "In the supercell the potential has 0.26 eV for the saddle that limits its own easiest path, and on the same structures, with no atom moved, a second potential, PET-OMat, has 0.37 eV.", "The search follows a limited number of forms and hops, and can miss a lower path. Of 6 candidate hops, 4 were followed to a saddle, and 2 of those proved to be several hops in a row."]}, "run_times": {"this_property": ["The learned potential PET-MAD, relaxations and nudged elastic bands for an interstitial's hops (73 atoms, at least 4 paths, minima and saddles relaxed again with 217 atoms): 3.5 min on 16 vCPUs (AMD EPYC).", "The learned potential PET-MAD, finite-difference Hessian to precondition DFT's steps, 4 runs (73 atoms): 74 to 96 s each on 4 vCPUs (AMD EPYC), summing to 5.9 min.", "r²SCAN single point, 8 runs (73 atoms, 100 k-points): 83 s to 3.3 min each on 16 vCPUs (AMD EPYC), summing to 19 min.", "Together these used 6.4 vCPU-hours."]}}